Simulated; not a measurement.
{"formula": "Sr2Ge", "space_group": "Fm-3m", "property": "electronic permittivity and Born charges", "method": {"name": "HSE06 perturbation theory, with the ions held, on the structure from r²SCAN", "program": "dft", "known_error": "In our tests of HSE06 on 19 crystals without moments, the electronic permittivity was typically 2% from the measured one, and at worst 35% too low."}, "notes": ["The indices and the reflectance, at normal incidence, hold well below the gap and above the vibrations, and the polarisability is by Clausius and Mossotti's relation.", "The structure's stability wasn't tested in HSE06."], "caution": "Some of these results are doubtful; see the notes after them.", "structure": {"cell": {"a": 7.646}, "sites": [["Sr", "8c", 0.25, 0.25, 0.25], ["Ge", "4a", 0, 0, 0]], "relaxed_in": "r²SCAN", "starting_structure": "a calculated one from the Alexandria database"}, "values": {"electronic_permittivity": 9.44, "refractive_index": 3.07, "principal_refractive_indices": [3.072, 3.072, 3.072], "birefringence": 0.0, "reflectance_below_the_gap": 0.259, "electronic_polarisability_Å3_per_formula_unit": 19.7, "electronic_permittivity_tensor": [[9.44, 0, 0], [0, 9.44, 0], [0, 0, 9.44]], "born_charges_e": [{"site": "Sr", "mean": 1.7}, {"site": "Ge", "mean": -3.41}]}, "ground_state": {"method": "r²SCAN", "program": "dft", "energy_above_hull_meV_per_atom": 7, "magnetic_order": "none"}, "notes_on_the_results": {"notes": ["Where the gap without exact exchange is narrow or closed, as it is here, HSE06's electronic permittivity can be far off.", "The remaining notes are on the crystal's structure and ground state.", "The crystal lies 7 meV per atom above another structure of this formula, a measured one (COD 1520914) in space group Pnma.", "At its size, the gap in r²SCAN is typically 20 to 40% too narrow, by our tests, and can be under half the real one."]}, "run_times": {"this_property": ["HSE06 single point (3 atoms, 4×4×4 k-mesh): 7 s on 16 vCPUs (Intel Xeon).", "HSE06 DFPT permittivity and Born charges with their ground state (3 atoms, 4×4×4 k-mesh, 6×6×6 k-mesh for the field's response in a reduced basis, 8×8×8 k-mesh for the sum of the electric susceptibility, 3×3×3 k-mesh for the exact exchange in that response): 97 s on 16 vCPUs (Intel Xeon).", "Together these used 28 vCPU-minutes."]}}